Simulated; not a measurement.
{"formula": "RhCu2Zn", "space_group": "I-4m2", "property": "Bader charges", "method": {"name": "r²SCAN, with Bader's analysis of the density", "program": "our DFT code", "known_error": "In our tests on over 100 crystals, our DFT code's and VASP's mean charges of an element differed by 0.01 e in the median, and by about 0.3 e at most, in perchlorates, where our DFT code's match a calculation with all the electrons."}, "notes": ["A Bader charge is not an oxidation state: in a salt it's usually smaller, and in an alloy it also counts how the atoms share the space.", "Our own script averages the atoms' charges, and gives any maximum of the density on a bond between two like atoms of a non-metal or metalloid to those atoms.", "Electrons between the atoms, as in an electride, count as an atom's unless the density has a maximum there."], "caution": "The crystal's structure or ground state is in some doubt; see the notes after the results.", "structure": {"cell": {"a": 3.854, "c": 6.742}, "sites": [["Rh", "2a", 0, 0, 0], ["Cu", "2b", 0, 0, 0.5], ["Cu", "2c", 0, 0.5, 0.25], ["Zn", "2d", 0, 0.5, 0.75]], "relaxed_in": "r²SCAN", "starting_structure": "a calculated one from the Alexandria database"}, "values": {"mean_charges_e": {"Rh": -0.52, "Cu": 0.08, "Zn": 0.37}, "mean_basin_volumes_Å3": {"Rh": 16.2, "Cu": 11.4, "Zn": 11.0}}, "ground_state": {"method": "r²SCAN", "program": "our DFT code", "energy_above_hull_meV_per_atom": 53, "magnetic_order": "none"}, "notes_on_the_results": {"notes": ["The remaining notes are on the crystal's structure and ground state.", "Another structure of this formula, one from Alexandria in space group P4/mmm, lies 33 meV per atom below the crystal."]}, "run_times": {"this_property": ["Our DFT code, r²SCAN single point with Bader charges (4 atoms, 4,500 k-points): 24 s on 4 vCPUs (AMD EPYC)."]}}